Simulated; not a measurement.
{"formula": "Mg3Ni2PdIn3", "space_group": "P-62m", "property": "electric field gradients and quadrupole couplings", "method": {"name": "r²SCAN", "program": "our DFT code", "known_error": "In our tests on 74 crystals, 83 quadrupole couplings of various elements lay typically 10% from the measured ones, and within 25% four times in five, though small ones can be far off."}, "notes": ["The gradients are for atoms at rest. Vzz is the tensor's principal value of largest size. A coupling is the size of eQVzz/h, for the isotope's tabulated quadrupole moment Q (Stone, IAEA, INDC(NDS)-0833, 2021).", "Spin–orbit coupling is left out, which can move the gradients at and beside In. In our tests it moved some heavy elements' by next to nothing, and Bi's in Bi₂Se₃ by over half.", "The gradient at Pd is what is left of large parts that cancel. In our repeats of gradients over 0.3 × 10²¹ V/m² that passed our other checks, our DFT code's and VASP's sizes differed by over a quarter at 3 of 36 sites of Pd and 12 of 55 of Pt.", "The gradient at Ni is less sure than the known error says. In our repeats of gradients over 0.3 × 10²¹ V/m² that passed our other checks, our DFT code's and VASP's sizes differed by over a quarter at 17 of 48 sites of Ni and 12 of 44 of Ir, against 4% of all others."], "caution": "Some of these results are doubtful; see the notes after them.", "values": {"sites": {"Mg": {"Vzz_1e21_V_per_m2": -1.07, "asymmetry": 0.09, "isotope": "25Mg", "quadrupole_coupling_size_MHz": 5.16, "highest_NQR_line_MHz": 1.55}, "Ni": {"Vzz_1e21_V_per_m2": 1.47, "asymmetry": 0.0, "isotope": "61Ni", "quadrupole_coupling_size_MHz": 5.77, "highest_NQR_line_MHz": 2.89}, "Pd": {"Vzz_1e21_V_per_m2": 3.61, "asymmetry": 0.0, "isotope": "105Pd", "quadrupole_coupling_size_MHz": 57.6, "highest_NQR_line_MHz": 17.3}, "In": {"Vzz_1e21_V_per_m2": 5.02, "asymmetry": 0.25, "Vzz_axis": "along c (towards a neighbouring In)", "isotope": "115In", "quadrupole_coupling_size_MHz": 93.6, "highest_NQR_line_MHz": 15.5}}}, "structure": {"cell": {"a": 7.534, "c": 3.156}, "sites": [["Mg", "3f", 0.2815, 0, 0], ["Ni", "2c", "1/3", "2/3", 0], ["Pd", "1b", 0, 0, 0.5], ["In", "3g", 0.6151, 0, 0.5]], "relaxed_in": "r²SCAN", "starting_structure": "a calculated one from the Alexandria database"}, "ground_state": {"method": "r²SCAN", "program": "our DFT code", "energy_above_hull_meV_per_atom": 84, "magnetic_order": "none"}, "notes_on_the_results": {"notes": ["By Löwdin's projections, In's p orbital along the axis of Vzz holds 0.83 electrons, and the two across it 1.00 each on average. These counts move charge from anions to cations, so they compare only between sites with like neighbours, and to about 0.03 electron. In our tests an imbalance of under 0.2 electron followed the gradient poorly.", "At Mg, Ni and Pd, a coarser mesh of k-points may change the gradient by up to a quarter, or by 0.04 × 10²¹ V/m² where it is small."]}, "run_times": {"this_property": ["Our DFT code, r²SCAN single point with electric field gradients (9 atoms, 3,146 k-points): 22 s on 16 vCPUs (AMD EPYC).", "Our DFT code, r²SCAN single point with electric field gradients (9 atoms, 1,620 k-points): 43 s on 4 vCPUs (AMD EPYC).", "Our DFT code, r²SCAN single point (9 atoms, 784 k-points): 33 s on 4 vCPUs (AMD EPYC).", "Together these used 11 vCPU-minutes."]}}